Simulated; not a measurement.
{"formula": "BaSi2O5", "space_group": "C2/c", "property": "band gap", "method": {"name": "HSE06, without phonons or spin–orbit coupling, but for the values that name the coupling", "program": "dft"}, "structure": {"cell": {"a": 23.229, "b": 4.658, "c": 13.657, "beta": 97.53}, "sites": [["Ba", "4a", 0, 0, 0], ["Ba", "8f", 0.1638, 0.4522, 0.4363], ["Si", "8f", 0.0664, 0.1068, 0.7711], ["Si", "8f", 0.1022, 0.4118, 0.1505], ["Si", "8f", 0.2371, 0.3756, 0.1795], ["O", "4e", 0, 0.7699, 0.25], ["O", "8f", 0.0704, 0.4665, 0.5499], ["O", "8f", 0.0694, 0.1216, 0.1807], ["O", "8f", 0.0864, 0.0065, 0.379], ["O", "8f", 0.1077, 0.3791, 0.7477], ["O", "8f", 0.1687, 0.3228, 0.1354], ["O", "8f", 0.2296, 0.0076, 0.906], ["O", "8f", 0.237, 0.436, 0.7808]], "relaxed_in": "r²SCAN", "starting_structure": "a measured one from the Crystallography Open Database"}, "values": {"band_gap_eV": 6.57, "gap_type": "direct", "valence_top_at": "Γ", "conduction_bottom_at": "Γ", "least_direct_gap_eV": 6.57, "band_gap_with_spin_orbit_eV": 6.57}, "ground_state": {"method": "r²SCAN", "program": "dft", "energy_above_hull_meV_per_atom": 0, "band_gap_eV": 5.47, "magnetic_order": "none"}, "notes_on_the_results": {"notes": ["Spin–orbit coupling doesn't change the gap in r²SCAN on this structure, and so is taken not to change HSE06's."], "on_the_method": {"known_error": "In our tests on 19 crystals other than halides to which it gave over 6 eV, HSE06 missed the measured gap, mostly an edge of absorption, by 0.65 eV on average, and was usually too narrow."}}, "run_times": {"this_property": ["HSE06 single point (48 atoms, 10 k-points): 91 s on 32 vCPUs (AMD EPYC).", "r²SCAN+SOC single point with band energies (48 atoms, 15 k-points, with a search for the band edges over many further k-points): 35 min on 16 vCPUs (AMD EPYC).", "Together these used 10 vCPU-hours.", "Of these, the runs added for a study of the band edges with spin–orbit coupling (methods run: r²SCAN+SOC) used 9.2 vCPU-hours.", "A calculation may also rest on runs that weren't added for it."]}}